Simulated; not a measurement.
{"formula": "Mg3ZnO4", "space_group": "Cm", "property": "a calculation that gave no result", "of": {"calculation": "a search for hops corrected by DFT", "settings": {"ion": "O", "by": "vacancy", "directions": 1}}, "method": {"name": "a search for hops corrected by DFT, for the crystal as relaxed in r²SCAN", "program": "UPET 0.3.1, and the DFT code"}, "notes": ["The remaining notes are on the crystal's structure and ground state.", "The gap in r²SCAN is typically 20 to 30% too narrow, by our tests."], "caution": "The crystal's structure or ground state is in some doubt; see the notes after the results.", "structure": {"cell": {"a": 11.656, "b": 3.274, "c": 5.655, "beta": 119}, "sites": [["Mg", "2a", 0, 0, 0], ["Mg", "2a", 0.2488, 0, 0.915], ["Mg", "2a", 0.498, 0, 0.5028], ["Zn", "2a", 0.7461, 0, 0.4172], ["O", "2a", 0.0554, 0, 0.723], ["O", "2a", 0.3032, 0, 0.3046], ["O", "2a", 0.5503, 0, 0.2197], ["O", "2a", 0.8053, 0, 0.8086]], "relaxed_in": "r²SCAN", "starting_structure": "an ordered model of a disordered alloy, made by putting other elements into a structure from the Materials Project or the Crystallography Open Database and relaxing it with the learned potential PET-OMat"}, "ground_state": {"method": "r²SCAN", "program": "dft", "energy_above_hull_meV_per_atom": 82, "magnetic_order": "none"}, "notes_on_the_results": {"notes": ["No barrier is given for O by vacancies, since DFT didn't settle the saddle in 10 steps from the learned potential's structure. The search ran in the learned potential PET-MAD, in a supercell of 64 atoms that repeats every 8.7 Å, with the crystal's lattice held. The vacancy is made by removing O²⁻, against a uniform background charge. As the potential relaxes it in this supercell, without DFT, the vacancy is lowest at O2. It is 0.59 eV higher at O4, 0.59 eV higher at O3 and 1.42 eV higher at O1. In r²SCAN, O2 is the lowest, and O4 is 0.51 eV higher and O3 is 0.80 eV higher. As DFT relaxed O4, an atom moved 0.8 Å, so its energy may be another form's. Energies are counted from the vacancy's lowest form, and the potential's values, in the same supercell, are in brackets. Those come from structures that the potential relaxed and DFT didn't. The vacancy's hop calculated in r²SCAN is one from O2 to O2, of 3.27 Å along b, with its saddle at 1.34 eV (2.51). DFT's steps broke off before they had settled the saddle at 1.34 eV, so that energy is only the last step's, and is no result. The potential's own energies, on structures that it relaxed and DFT didn't, give 2.51 eV in this supercell. Taken as they stand, DFT's give a path along b at 1.34 eV. That figure comes from a run that broke down, so it is no result. The potential's own figures are also in doubt, since the top of a hop that may decide the barrier changes from 2.51 to 1.47 eV between supercells of 64 and 320 atoms. So large a fall of the potential's barrier probably isn't an effect of the cell's size. In 16 of 18 such falls that we tested, the saddle had slid off as it was relaxed again in the larger cell. Within one search, any second potential only recalculates the energies, with no atom moved, and its figures aren't given here.", "The remaining notes are on the crystal's structure and ground state.", "Another structure of this formula, one from the Materials Project in space group Pm-3m, lies 60 meV per atom below the crystal."]}, "run_times": {"this_calculation": ["The learned potential PET-MAD, relaxations and nudged elastic bands for a vacancy's hops (63 atoms, at least 19 paths, minima and saddles relaxed again with 319 atoms): 15 min on 16 vCPUs (Intel Xeon).", "The learned potential PET-MAD, finite-difference Hessian to precondition DFT's steps, 4 runs (63 atoms): 38 to 41 s each on 4 vCPUs (AMD EPYC), summing to 2.6 min.", "r²SCAN single point, 27 runs (63 atoms, 1 k-point, charged cell): 12 to 18 s each on 4 vCPUs (AMD EPYC), summing to 6.6 min.", "Together these used 4.7 vCPU-hours."]}}